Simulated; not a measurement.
{"step": "CH3CH2CH2* → CH3CH2CH* + H*", "face": "θ-CuAl₂(001)", "about": "Part of a network of reactions for the thermal atomic layer deposition of CuAl2 on itself. The slab was cut from the crystal at rev-vdW-DF2's lattice (a = 6.044, c = 4.870 Å), and is 7.1 Å thick, with its lowest 55% of atoms held and Al outermost. In rev-vdW-DF2 it had the lowest surface energy of 29 endings of 9 low-index faces that aren't polar, each in its smallest cell, at chemical potentials midway between those of the film's equilibria with its two neighbouring solids. In rev-vdW-DF2's tests of this slab with Cl, CO and an adatom, a finer k-mesh than the energies' moved an energy of adsorption by up to 0.07 eV (5.8%), a wider cell (where the site was the same) by 0.02 eV (1.8%), and more held layers by 0.10 eV (8.0%), where the percentages are of those energies' mean size. The film is taken to be this form of the crystal, though it may grow in another, or be amorphous.", "method": "Plane-wave PAW DFT in our DFT code. rev-vdW-DF2 made the structures and vibrations, from starts that learned potentials proposed, and r²SCAN+rVV10, optB88-vdW and RPBE are single points on those structures. optB88-vdW is close kin to rev-vdW-DF2, so their agreement shows little, and RPBE has no dispersion, so it binds large fragments too weakly. A star marks what is adsorbed. Each fragment is alone in its cell on a clean face, where a film that grows is crowded and rough. Energies are electronic, with no zero-point energy unless they say so. The slab is Al64Cu24, with its lowest 48 atoms held, in a cell of 1.46 nm² by 25 Å, with a dipole correction. Its k-mesh is 3×3 for structures and 3×3 for energies, which are extrapolated from a Gaussian smearing of 0.2 eV. Each energy had a search for lower electronic states. rev-vdW-DF2's also tested for a magnet, and the other methods have spin only where it found one. Wavenumbers are with the slab held still, so by the reduced mass the stretch of a bond to one of its atoms is too low, by up to about half where that atom is much the lighter. Reactants and products are each at their lowest found, and apart, from runs that aren't among those timed here. Atoms count as bonded within 1.22 times the sum of their covalent radii plus 0.1 Å, and hollows of different stacking aren't told apart.", "search": "The learned potential PET-MAD began 18 scans and 40 guesses with the bonds half made, and refined the lowest, which it also tried at 24 other places. Another learned potential climbed from 32 copies of the lowest tops. DFT tried 4 of the lowest paths, and a lower one may exist. Moves between sites and conformers are taken to be faster than the step. One calculator jumped between all these structures, which is the likely cause of any warning on its trajectory's energy.", "known_errors": ["Against 15 barriers of small molecules on Ru, Rh, Ir and NiAl, derived from measurements (three are those of functionals that match molecular beams, one of them RPBE), the mean absolute error was 0.41 eV (46% of the mean size) in rev-vdW-DF2, 0.50 (55%) in r²SCAN+rVV10, 0.35 (39%) in optB88-vdW and 0.16 (18%) in RPBE. On average rev-vdW-DF2 put the 7 from the gas 0.56 eV (77%) too low, the 5 splittings on the surface 0.29 eV (31%) too low and the 3 recombinations 0.28 eV (22%) too high. In rev-vdW-DF2, 29 differences between them of over 0.2 eV (0.87 on average) were 58% off, and 86% had the right sign. So rev-vdW-DF2 missed our pass mark (0.2 eV and 25%, with differences under 50% off and 85% right in sign). RPBE met it. Trends between faces are barely tested. No measured case had a halogen, a precursor or a large ligand, or was on Mo or a silicide.", "A random 162 steps were searched again on PET-MAD alone, about three times as hard and from another seed. In rev-vdW-DF2 its top was over 0.1 eV lower (about 14% of a typical barrier) in 24, and that much higher in 11. Only 10 of the lower ones were converged saddles that lead to the products, and those were at most 0.5 eV lower.", "As a test of the program alone, VASP made r²SCAN+rVV10 single points on the same structures for 1099 steps of smaller fragments without spin. Its barriers differed from our DFT code's by a mean 0.004 eV (0.6% of their mean size), and by at most 0.03."], "outcome": "The top is a saddle that was converged on DFT's forces, with a negative curvature along its mode. DFT relaxations from its two sides gave the structures before and after it. Those could stop at 0.05 eV/Å, so either may be a shelf and no true minimum.", "top_above_the_reactants_eV": {"rev-vdW-DF2": 1.46, "r²SCAN+rVV10": 1.4, "optB88-vdW": 1.51, "RPBE": 1.66, "range": "0.26 eV, 17% of their mean size (0.11 eV without RPBE)"}, "reaction_energy_eV": {"rev-vdW-DF2": 0.02, "r²SCAN+rVV10": -0.09, "optB88-vdW": -0.02, "RPBE": 0.21, "range": "0.30 eV, of values near zero (0.11 eV without RPBE)", "signs": "differ, but only by RPBE's"}, "rates": {"about": "By transition-state theory, at kT/h over the highest in free energy of the top and the two sides, with no tunnelling, diffusion or count of equivalent paths. Where two fragments meet, a constant is per site, and is to be multiplied by both coverages. The adsorbate's atoms vibrate harmonically on a rigid slab, with imaginary modes and those under 50 cm⁻¹ raised to that, which understates the entropy of what is loosely bound.", "°C": [200, 300, 400], "forward": {"rev-vdW-DF2_zero_point_change_to_the_top_eV": -0.18, "rev-vdW-DF2_prefactor_over_the_top_at_300_°C_per_s": "3.2e+12", "log10_rate_constant_per_s": {"rev-vdW-DF2": [-1.2, 1.2, 3.0], "r²SCAN+rVV10": [-0.5, 1.8, 3.4], "optB88-vdW": [-1.8, 0.8, 2.6], "RPBE": [-3.4, -0.5, 1.5], "range": [2.9, 2.3, 1.9], "range_without_RPBE": [1.3, 1.0, 0.8]}}, "backward": {"rev-vdW-DF2_zero_point_change_to_the_top_eV": -0.03, "rev-vdW-DF2_prefactor_over_the_top_at_300_°C_per_s": "1.5e+13", "log10_rate_constant_per_s": {"rev-vdW-DF2": [-1.9, 0.8, 2.6], "r²SCAN+rVV10": [-2.3, 0.4, 2.3], "optB88-vdW": [-2.8, 0.0, 2.0], "RPBE": [-2.1, 0.6, 2.5], "range": [0.9, 0.8, 0.6], "range_without_RPBE": [0.9, 0.8, 0.6]}}}, "in_rev-vdW-DF2": {"apart": {"CH3CH2CH2*": "C to 1 Al", "CH3CH2CH*": "C to 2 Al", "H*": "H to 1 Al"}, "along_the_path": {"before": {"eV_against_the_top_on_the_structures_mesh": -1.06, "parting_C1–H3_Å": 1.12, "bonded": "C to 2 Al"}, "top": {"eV_against_the_top_on_the_structures_mesh": 0.0, "parting_C1–H3_Å": 1.78, "bonded": "C to 2 Al; H to 1 Al"}, "after": {"eV_against_the_top_on_the_structures_mesh": -1.08, "parting_C1–H3_Å": 3.15, "bonded": "C to 2 Al; H to 2 Al"}}, "at_the_top": {"bonds_to_the_slab_Å": {"C1–Al(s)": [2.04, 2.15], "H3–Al(s)": [1.67]}, "own_bonds_Å": {"C1–C4": 1.52, "C4–C7": 1.53}, "bader_charge_e": -1.4, "bader_charges_e": {"C1": -1.02, "C4": 0.06, "C7": 0.03}, "work_function_eV": {"clean": 4.06, "with_it": 3.89}, "largest_move_of_a_slab_atom_Å": 0.27, "wavenumbers_cm-1": "1000i 56 73 98 209 224 247 311 445 552 745 866 878 980 1028 1039 1168 1241 1289 1354 1388 1438 1443 1571 2824 2909 2920 2934 2999 3009", "structure_Å": "C1 0.00 0.00 1.59; H2 0.76 0.67 2.03; H3 -1.19 1.32 1.78; C4 -0.66 -0.88 2.64; H5 0.01 -1.72 2.87; H6 -1.58 -1.35 2.22; C7 -1.03 -0.15 3.94; H8 -0.14 0.31 4.38; H9 -1.76 0.64 3.75; H10 -1.45 -0.85 4.67; Al(s) 0.88 -0.93 0.00; Al(s) -1.14 1.09 0.12"}}, "run_times": ["a search for a fragment's poses with the learned potential PET-MAD (98 atoms): 548 s on 16 vCPUs (AMD EPYC).", "a search for a step's saddles with the learned potential PET-MAD (98 atoms): 1,086 s on 16 vCPUs (Intel Xeon).", "rev-vdW-DF2 search for a saddle and its ends in our DFT code, with the learned potential PET-MAD choosing the steps, 2 runs (98 atoms): 702 to 1,158 s each on 16 vCPUs (AMD EPYC).", "rev-vdW-DF2 relaxation of a slab in our DFT code (88 atoms): 45 s on 16 vCPUs (AMD EPYC).", "rev-vdW-DF2 single point on a slab in our DFT code, with a search for lower electronic states, 3 runs (88 to 98 atoms): 29 to 708 s each on 16 vCPUs (AMD EPYC, Intel Xeon).", "r²SCAN+rVV10 single point on a slab in our DFT code, with a search for lower electronic states, 2 runs (88 to 98 atoms): 112 to 234 s each on 16 vCPUs (AMD EPYC).", "optB88-vdW single point on a slab in our DFT code, with a search for lower electronic states, 2 runs (88 to 98 atoms): 32 to 46 s each on 16 vCPUs (AMD EPYC).", "RPBE single point on a slab in our DFT code, with a search for lower electronic states, 2 runs (88 to 98 atoms): 34 to 52 s each on 16 vCPUs (AMD EPYC).", "searches for saddles and their ends with a learned potential, and not DFT (98 atoms): 16 s on one shared H100.", "rev-vdW-DF2 force constants of an adsorbate by finite differences in our DFT code, 2 runs (98 atoms): 889 to 2,759 s each on 16 vCPUs (AMD EPYC, Intel Xeon)."]}